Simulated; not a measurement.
{"formula": "Ga3AlP4", "space_group": "P-43m", "property": "a dopant's or impurity's charge states, levels and formation energy", "of": {"defect": "S on P's site"}, "series": ["Guests on P's site in Ga3AlP4 (P-43m)", "S on P's site in different crystals"], "results": {"r²SCAN": {"method": {"name": "r²SCAN supercell at one k-point, searched from several starting structures in PBEsol, corrected for its size, and set against HSE06's band edges, with the energies of the states that are stable or nearly so from a larger supercell of 96 atoms", "program": "VASP 6.6.1 for the supercells and the alignment of the band edges, and our DFT code for the host's permittivities, gap in HSE06 and competing phases, with our own scripts for the search, the relaxations and the size correction", "known_error": "As it's run here, 16 levels of single donors were 0.12 eV from measured ones on average, or 39% of their mean depth. It gave no value for 4 more, which may be the harder ones. The tests of the method as it's run here weren't blind: the calculation, and our rules for which values count, were refined after results on those cases had been seen, though nothing was fitted to them. With earlier builds and no larger supercell, a blind test missed our pass mark on 20 donors, whose depths were 0.15 eV from measured ones on average (75% of the mean depth). Formation energies were checked only for 8 interstitial 3d metals in Si, and were 0.43 eV (16%) from measured ones on average, and mostly too low.", "formation_energies": "They are VASP's, all lowered by 0.03 eV, which is our DFT code's difference from it on single points at a charge of +1, each with its own elements. That is because VASP's PAW files here are lighter."}, "values": {"host_band_gap_in_HSE06_eV": 2.29, "stable_charges": [1, 0], "further_charges_may_be_stable": true, "transition_levels": [{"charges": "+1/0", "rests_on": "a hydrogen-like model with r²SCAN's band mass", "above_valence_band_eV": 2.25, "below_conduction_band_eV": 0.04, "kind": "shallow donor"}], "formation_energy_with_fermi_level_at_valence_band_top_eV": {"+1": -0.62, "0": 1.62}, "formation_energy_with_fermi_level_in_mid_gap_eV": 0.52, "growth_for_these_energies": {"favours_the_defect": "most", "chemical_potentials_from_elements_at_0_K_eV": {"S": -1.78, "P": -1.05}, "in_equilibrium_with": ["elemental Ga", "solid GaP from the Materials Project", "solid AlP from the Materials Project", "solid Al₂S₃ from the Materials Project"]}}, "bader_charges": {"method": "Bader's partition of r²SCAN's density in our DFT code, on VASP's structures and spins, in units of e. They are usually much smaller than formal charges.", "by_the_cell's_charge": {"+1": {"guest": -1.15, "atom_that_it_replaces": -1.24, "nearest_neighbours": [{"element": "Ga", "count": 3, "mean_charge": 0.99, "in_the_perfect_crystal": 0.92}, {"element": "Al", "count": 1, "mean_charge": 2.23, "in_the_perfect_crystal": 2.21}]}}}, "second_code": {"method": "Our DFT code repeated the stable states in r²SCAN as single points on VASP's structures and spins, with its own PAW files and its own energies of the elements. It then searched each for a lower electronic state, with the spin free and the atoms held. The structures, the band edges, any change in a larger supercell and any hydrogen-like estimate are taken from the first calculation, so those aren't checked.", "formation_energy_from_the_elements_in_mid_gap": {"VASP_eV": -0.17, "dft_eV": -0.21, "difference_as_percent": -19.1}, "search_by_charge": {"+1": "It found no state more than 0.05 eV lower."}}}, "HSE06": {"method": {"name": "HSE06 supercell at one k-point, with the atoms relaxed from where r²SCAN left them after a search in PBEsol, and corrected for its size, with r²SCAN's changes of energy in a larger supercell of 96 atoms", "program": "Our DFT code, after the semilocal runs in VASP 6.6.1, with our own scripts for the search, the relaxations and the size correction", "known_error": "As it's run here, 19 levels of single donors were 0.10 eV from measured ones on average, or 32% of their mean depth. It gave no value for 1 more, which may be the harder ones. The tests of the method as it's run here weren't blind: the calculation, and our rules for which values count, were refined after results on those cases had been seen, though nothing was fitted to them. With an earlier build of VASP, no larger supercell and the atoms held, a blind test missed our pass mark on 20 donors, whose depths were 0.13 eV from measured ones on average (59% of the mean depth)."}, "values": {"host_band_gap_eV": 2.29, "stable_charges": [1, 0], "further_charges_may_be_stable": true, "transition_levels": [{"charges": "+1/0", "rests_on": "a hydrogen-like model with r²SCAN's band mass", "above_valence_band_eV": 2.25, "below_conduction_band_eV": 0.04, "kind": "shallow donor"}]}}, "DD-RSH-CAM": {"method": {"name": "DD-RSH-CAM supercell at one k-point, with the atoms relaxed from where r²SCAN left them after a search in PBEsol, and corrected for its size, with r²SCAN's changes of energy in a larger supercell of 96 atoms", "program": "Our DFT code, after the semilocal runs in VASP 6.6.1, with our own scripts for the search, the relaxations and the size correction", "known_error": "As it's run here, 20 levels of single donors were 0.15 eV from measured ones on average, or 50% of their mean depth, and mostly too deep. The tests of the method as it's run here weren't blind: the calculation, and our rules for which values count, were refined after results on those cases had been seen, though nothing was fitted to them. With an earlier build of VASP, no larger supercell and the atoms held, a blind test missed our pass mark on 17 donors, whose depths were 0.19 eV from measured ones on average (79% of the mean depth)."}, "values": {"host_band_gap_eV": 2.37, "stable_charges": [1, 0], "further_charges_may_be_stable": true, "transition_levels": [{"charges": "+1/0", "rests_on": "a hydrogen-like model with r²SCAN's band mass", "above_valence_band_eV": 2.33, "below_conduction_band_eV": 0.04, "kind": "shallow donor"}]}}}, "agreement": "The functionals r²SCAN, HSE06 and DD-RSH-CAM agree that this defect can turn positive (a donor level), and that it is stable at a charge of +1 and 0. A level counts here however deep it is, and needn't dope the crystal. Further charges may be stable in each. The one level that can be compared is (+1/0): r²SCAN, HSE06 and DD-RSH-CAM make it shallow by the same hydrogen-like model, and differ by under 1% of the gap. These results aren't independent: the hybrids start from r²SCAN's structures and spins, or from each other's, and try no other charge, and r²SCAN takes HSE06's band edges.", "formation_energy_from_the_elements_in_mid_gap": {"about": "The guest comes from its element at 0 K, and any atom that it replaces returns to its own, so no compound limits their chemical potentials. The Fermi level is in the middle of HSE06's gap, and each method has its own lowest charge there. The elements have r²SCAN's structures and magnetic orders in each method, but for weak moments and moves worth under 0.05 eV, and any change that r²SCAN found in a larger supercell is added in each. Unless it's noted otherwise, the r²SCAN and rev-vdW-DF2 values are VASP's, shifted by our DFT code's difference from it on single points in r²SCAN. The HSE06 value comes from the same code and supercells as its levels, with no dispersion forces. The rev-vdW-DF2 value comes from single points in VASP on r²SCAN's structures and spins, at each charge within 0.5 eV of the lowest in r²SCAN. HSE06's and rev-vdW-DF2's formation energies haven't been checked against measurements.", "r²SCAN": {"program": "VASP, shifted towards our DFT code", "charge": 1, "energy_eV": -0.21}, "HSE06": {"program": "our DFT code", "charge": 1, "energy_eV": -0.2, "by_charge_with_fermi_level_at_valence_band_top_eV": {"+1": -1.35}}, "rev-vdW-DF2": {"program": "VASP, shifted towards our DFT code", "charge": 1, "energy_eV": -0.22}, "agreement": {"on_the_sign": "they agree", "spread_eV": 0.02, "spread_as_percent_of_the_mean_size": 10}}, "explaining_quantities": {"about": "These are for the first supercell, and the charges that came out stable, except those whose energy is only an estimate. Each functional relaxes from the last one's structure, and stops once it's predicted to gain under 8 meV more (16 in r²SCAN, after its first step), so distances may be a few hundredths of an Å off its own minimum, or still the last one's. One k-point can split bonds that should be equal, by as much as 6% for a soft centre in a narrow gap, and so a splitting of that size doesn't show a real distortion. A guest's move off its site may be false too. Orbitals are Kohn–Sham ones at the supercell's one k-point, which misses the band edges, and count from that functional's own valence-band top with no correction for the cell's charge, so they aren't transition levels. The nearest atoms needn't all be bonded.", "host_band_edges_on_r²SCAN's_structure_with_the_mean_potentials_aligned": {"r²SCAN": {"valence_band_top_eV": 0.0, "conduction_band_bottom_eV": 1.89}, "HSE06": {"valence_band_top_eV": -0.26, "conduction_band_bottom_eV": 2.03}}, "host_static_permittivity_in_r²SCAN_principal_values": [10.9, 10.9, 10.9], "r²SCAN": {"moments_and_shares": "within VASP's atomic spheres", "nearest_atoms_of_the_replaced_atom_Å": {"Ga": [2.36, 2.36, 2.36], "Al": [2.36]}, "by_charge": {"+1": {"no_atom_moved_in_this_functional": true, "nearest_atoms_Å": {"Al": [2.38], "Ga": [2.45, 2.45, 2.46]}, "guest_off_its_site_Å": 0.01, "largest_move_of_a_host_atom_Å": 0.09, "the_cell's_moment_μB": 0, "highest_filled_orbital": {"eV": -0.7, "percent_on_the_guest": 1}, "lowest_empty_orbital": {"eV": 1.99, "percent_on_the_guest": 3}}}}, "HSE06": {"moments_and_shares": "Hirshfeld's and Voronoi's, in our DFT code", "nearest_atoms_of_the_replaced_atom_Å": {"Ga": [2.36, 2.36, 2.36], "Al": [2.36]}, "by_charge": {"+1": {"no_atom_moved_in_this_functional": true, "nearest_atoms_Å": {"Al": [2.38], "Ga": [2.45, 2.45, 2.46]}, "guest_off_its_site_Å": 0.01, "largest_move_of_a_host_atom_Å": 0.09, "the_cell's_moment_μB": 0, "highest_filled_orbital": {"eV": -0.74, "percent_on_the_guest": 0}, "lowest_empty_orbital": {"eV": 2.43, "percent_on_the_guest": 3}}}}, "DD-RSH-CAM": {"moments_and_shares": "Hirshfeld's and Voronoi's, in our DFT code", "nearest_atoms_of_the_replaced_atom_Å": {"Al": [2.35], "Ga": [2.37, 2.37, 2.37]}, "by_charge": {"+1": {"no_atom_moved_in_this_functional": true, "nearest_atoms_Å": {"Al": [2.37], "Ga": [2.45, 2.45, 2.46]}, "guest_off_its_site_Å": 0.01, "largest_move_of_a_host_atom_Å": 0.09, "the_cell's_moment_μB": 0, "highest_filled_orbital": {"eV": -0.72, "percent_on_the_guest": 0}, "lowest_empty_orbital": {"eV": 2.54, "percent_on_the_guest": 3}}}}}, "structure": {"host": {"relaxed_in": "r²SCAN", "relaxed_by": "our DFT code", "cell": {"a": 5.459}, "sites": [["Ga", "3c", 0, 0.5, 0.5], ["Al", "1a", 0, 0, 0], ["P", "4e", 0.25, 0.25, 0.25]], "starting_structure": "an ordered model of a disordered alloy, made by putting other elements into a structure from the Materials Project or the Crystallography Open Database and relaxing it with the learned potential PET-OMat"}, "defect_in_r²SCAN": {"supercell_vectors_Å": [[-5.459, -5.459, 5.459], [-5.459, 5.459, 5.459], [-5.459, 0.0, -10.919]], "the_16_nearest_atoms_from_the_guest_by_charge_Å": {"+1": [["Al", -1.38, -1.38, -1.37], ["Ga", 1.41, 1.4, -1.42], ["Ga", -1.43, 1.4, 1.41], ["Ga", 1.42, -1.43, 1.41], ["P", 0.02, 2.71, 2.72], ["P", 2.72, 2.71, 0.01], ["P", 0.0, -2.72, -2.72], ["P", -0.02, 2.72, -2.73], ["P", -2.72, 0.0, -2.72], ["P", 2.73, 0.01, 2.72], ["P", -2.73, -2.73, 0.01], ["P", -2.74, 2.72, -0.02], ["P", -0.02, -2.74, 2.73], ["P", 2.73, -0.03, -2.74], ["P", 2.73, -2.74, -0.02], ["P", -2.74, -0.03, 2.73]]}}}, "notes": {"on all the methods": ["Charges from +1 to −1 were calculated, in a supercell of 48 atoms whose images lie 9.5 Å apart. There, at one mean-value k-point, away from Γ, VASP relaxed 16 defect structures with PBEsol, and then, with r²SCAN, the best at each charge that the defect held. A relaxation stops, often at its first step in the second functional, once it is predicted to gain under 4 meV more in the first or 8 meV in the second (16 after its first step), and that gain is counted. One that runs out of steps may have up to 50 meV left. The size correction (after Kumagai and Oba) uses a static permittivity of 10.9. Of the structures in PBEsol, 4 began from random distortions, at a charge of +1. Where PBEsol left other forms near the best there, the lowest few were relaxed in r²SCAN too. That stage found no clearly lower state that is counted.", "At a charge of −1 the extra electrons spread widely from each of the search's usual starting structures that settled in PBEsol, whose conduction band lies too low. So four distorted starting structures were relaxed again at a k-point where that band lies 0.43 eV higher. The lowest structure that kept those electrons localised was relaxed in r²SCAN at the usual k-point, but gave no such state there. A DX centre isn't ruled out.", "Only the nearest neighbours are listed, so longer bonds may be left out.", "Every value leaves out spin–orbit coupling, which in r²SCAN narrows the host's gap by 0.02 eV (1%).", "The host was relaxed with its symmetry kept. On a coarser k-mesh that both codes took, VASP's gap with the supercell's PAW files differs from our DFT code's in HSE06 by +0.000 eV (+0.0%), and in DD-RSH-CAM by +0.007 eV (+0.3%).", "DD-RSH-CAM's share of exact exchange comes from the electronic permittivity in r²SCAN, and wasn't made self-consistent. Fitted to the screening in the random-phase approximation on r²SCAN's bands, its inverse range is 1.25 Å⁻¹.", "The search can still miss a lower structure. In 91 settled defects of a random sample, twelve further random starting structures at each charge that they held lowered the least energy at some Fermi level by over 0.1 eV in 11, in r²SCAN's first supercell. The median of those falls was 0.4 eV (17% of the gap), and the largest 1.9 eV. Counting unstable charges too, 27 of 424 states fell by over 0.1 eV. This record's values include no such further random structures.", "To scale any error here, 0.1 eV is 4.4% of this crystal's gap in HSE06. The tests and other runs of ours that the methods' notes cite mostly used earlier builds of the programs."], "on r²SCAN": ["Aligned by the mean electrostatic potential, HSE06's valence-band top lies 0.26 eV below r²SCAN's, and its conduction-band bottom 0.14 eV above r²SCAN's, whose gap is 1.89 eV with the supercell's settings. Unless it is said below, a deep level stays put while those edges move, so its depth changes by that edge's shift.", "With r²SCAN, VASP also relaxed the states that are stable or nearly so in a larger supercell, of 96 atoms whose images lie 13.4 Å apart, and corrected them likewise. That changed their energies by 0.00 eV at +1. The results include those changes, while the structures are the first cell's. Any other charge takes the change of the nearest one that was repeated. Counting from the valence-band top, the first cell alone gave (+1/0) shallow, about 0.04 eV from the conduction-band bottom by a hydrogen-like model.", "The level (+1/0) is shallow: no deeper state of its electron was found by a search that began in PBEsol, and a hydrogen-like model with a calculated band mass of 0.35 free-electron masses binds it by roughly 0.04 eV.", "At a charge of +1, it has 1 Al at 2.38 Å and 3 Ga at 2.45 Å, where P had 3 Ga at 2.36 Å and 1 Al at 2.36 Å.", "These energies put the crystal 3 meV per atom above its competing phases of other formulas, which is within the functional's error, so it is taken as level with them, which narrows the chemical potentials' range or fixes them.", "With the Fermi level less than 0.62 eV above the valence-band top its energy is below zero, so it would form until it had pushed the Fermi level back.", "The chemical potentials rest on energies at 0 K in r²SCAN, by our DFT code, of the elements, the host and any competing phases, each relaxed within its symmetry and searched for lower magnetic states in small cells. Those phases were picked from lists of known and predicted crystals by earlier calculations and learned potentials' estimates, so one may have been missed. Unmeasured cells that seem to be only the host with a little of the guest weren't counted."], "on HSE06": ["Our DFT code then relaxed the perfect cell and two of the defect's structures in HSE06, on the same lattice. The perfect cell's atoms hardly moved. The valence-band top and the gap of 2.29 eV are HSE06's by our DFT code for the crystal's own cell, whose atoms were relaxed likewise, but on a k-mesh and with its symmetry kept. That hardly changed the gap.", "At each structure's end our DFT code searched for a lower electronic state, with the net spin free. The atoms were held in that search, so it can miss a state that is lower only once they have moved. For the states that count it found none more than 0.03 eV lower.", "With r²SCAN, VASP also relaxed the states that are stable or nearly so in a larger supercell, of 96 atoms whose images lie 13.4 Å apart, and corrected them likewise. That changed their energies by 0.00 eV at +1. HSE06 wasn't run in that cell, and its energies at those charges are given the same changes. Any other charge takes the change of the nearest one that was repeated.", "As the Fermi level rises through the gap, the defect's charge goes from +1 to 0. (+1/0) is shallow: no deeper state of its electron was found, and a hydrogen-like model with a calculated band mass of 0.35 free-electron masses binds it by roughly 0.04 eV. No negative state was found to be stable in the gap.", "Counting from the valence-band top, the study from r²SCAN's energies, in the same gap, has (+1/0) shallow, about 0.04 eV from the conduction-band bottom by a hydrogen-like model.", "At a charge of +1, it has 1 Al at 2.38 Å and 3 Ga at 2.45 Å, where P had 3 Ga at 2.36 Å and 1 Al at 2.36 Å.", "In HSE06 some of the charge is in a band at a charge of 0, so that state is left out.", "The defect's own relaxation in HSE06 gained 0.00 eV at +1.", "These further numbers aren't settled. A state at a charge of 0 isn't counted, since some of the charge is in a band. If it is counted, then by HSE06's own states, at +1 and 0, (+1/0) lies 0.13 eV below the conduction-band bottom. The energy of so spread an electron depends on the cell. At its one k-point, the perfect crystal's lowest empty level lies 0.25 eV above the conduction-band bottom, and the electron gains up to 0.13 eV by exchange with itself.", "A shallow level's depth isn't the hybrid's own, since the model takes the mass and permittivity that the study in r²SCAN used."], "on DD-RSH-CAM": ["Our DFT code then relaxed the perfect cell and two of the defect's structures in DD-RSH-CAM, on the same lattice. The perfect cell's atoms moved by up to 0.01 Å, which gained 0.01 eV, and the defect's structures were given the same moves beforehand. The valence-band top and the gap of 2.38 eV are DD-RSH-CAM's by our DFT code for the crystal's own cell, whose atoms were relaxed likewise, but on a k-mesh and with its symmetry kept. That widened the gap by 0.01 eV. DD-RSH-CAM's share of exact exchange falls from 100% at short range to 11% at long range, which is the inverse of the crystal's electronic permittivity, and is half way between at 0.4 Å.", "At each structure's end our DFT code searched for a lower electronic state, with the net spin free. The atoms were held in that search, so it can miss a state that is lower only once they have moved. For the states that count it found none more than 0.03 eV lower.", "With r²SCAN, VASP also relaxed the states that are stable or nearly so in a larger supercell, of 96 atoms whose images lie 13.4 Å apart, and corrected them likewise. That changed their energies by 0.00 eV at +1. DD-RSH-CAM wasn't run in that cell, and its energies at those charges are given the same changes. Any other charge takes the change of the nearest one that was repeated.", "As the Fermi level rises through the gap, the defect's charge goes from +1 to 0. (+1/0) is shallow: no deeper state of its electron was found, and a hydrogen-like model with a calculated band mass of 0.35 free-electron masses binds it by roughly 0.04 eV. No negative state was found to be stable in the gap.", "Counting from the valence-band top, the study from r²SCAN's energies, in HSE06's gap of 2.3 eV, has (+1/0) shallow, about 0.04 eV from the conduction-band bottom by a hydrogen-like model.", "At a charge of +1, it has 1 Al at 2.37 Å and 3 Ga at 2.45 Å, where P had 1 Al at 2.35 Å and 3 Ga at 2.37 Å.", "In DD-RSH-CAM some of the charge is in a band at a charge of 0, so that state is left out.", "The defect's own relaxation in DD-RSH-CAM gained 0.00 eV at +1.", "These further numbers aren't settled. A state at a charge of 0 isn't counted, since some of the charge is in a band. If it is counted, then by DD-RSH-CAM's own states, at +1 and 0, (+1/0) lies 0.19 eV below the conduction-band bottom. The energy of so spread an electron depends on the cell. At its one k-point, the perfect crystal's lowest empty level lies 0.27 eV above the conduction-band bottom, and the electron gains up to 0.21 eV by exchange with itself.", "A shallow level's depth isn't the hybrid's own, since the model takes the mass and permittivity that the study in r²SCAN used."]}, "run_times": ["HSE06 single point, with a search for lower states, in our DFT code (48 atoms): 96 s on 8 vCPUs (AMD EPYC).", "HSE06 relaxation, with a search for lower states, in our DFT code, 3 runs (48 atoms): 35 to 102 s each on 8 vCPUs (AMD EPYC).", "HSE06 band edges of the host in our DFT code (8 atoms): 6 s on 16 vCPUs (AMD EPYC).", "HSE06 relaxation of the host's own cell in our DFT code (8 atoms): 9 s on 8 vCPUs (AMD EPYC).", "HSE06 band edges of the host in our DFT code (8 atoms): 7 s on 8 vCPUs (AMD EPYC).", "DD-RSH-CAM single point, with a search for lower states, in our DFT code (48 atoms): 88 s on 8 vCPUs (AMD EPYC).", "DD-RSH-CAM relaxation, with a search for lower states, in our DFT code, 3 runs (48 atoms): 55 to 157 s each on 8 vCPUs (AMD EPYC).", "DD-RSH-CAM band edges of the host in our DFT code (8 atoms): 7 s on 16 vCPUs (AMD EPYC).", "DD-RSH-CAM relaxation of the host's own cell in our DFT code (8 atoms): 35 s on 8 vCPUs (Intel Xeon).", "DD-RSH-CAM band edges of the host in our DFT code (8 atoms): 15 s on 8 vCPUs (AMD EPYC).", "HSE06 single point of a reference in our DFT code, 2 runs (4 to 32 atoms): 9 to 44 s each on 8 vCPUs (AMD EPYC).", "r²SCAN single point, with a search for lower states, in our DFT code, 2 runs (48 atoms): 35 to 39 s each on 8 vCPUs (Intel Xeon).", "r²SCAN single point of a reference in our DFT code, 2 runs (4 to 32 atoms): 3 to 5 s each on 8 vCPUs (AMD EPYC)."]}